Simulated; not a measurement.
{"formula": "Au3InSn", "space_group": "Pmmn", "property": "optical response and colour of a metal", "method": {"name": "r²SCAN", "program": "dft", "known_error": "In our tests on 21 metals, its reflectance near 633 nm missed the measured one by 4 percentage points in the median, but by 19 to 28 in copper, TiN and AuAl₂, and in an earlier test by 38 in VN."}, "notes": ["The spectrum is that of independent particles, without local fields or spin–orbit coupling. The free electrons' damping isn't calculated, but taken as 0.1 eV. The transitions between bands are smeared by 0.1 eV, and their lifetimes, which would smooth peaks and dips, are left out.", "A reflectance is a flat surface's at normal incidence, and the colour is that of its mirror reflection in daylight. They and ε are means over polarisations. The film is free-standing and has that mean ε, and the sunlight is AM1.5G. The sphere is far smaller than the wavelength, and a value for a range is a mean over photon energy.", "r²SCAN puts the filled d bands of Au too high, so any transitions from them begin too low, in a true metal by some tenths of an eV.", "The lowest plasmon is taken as the first energy at which ε₁ rises through zero with an ε₂ under 2, or under 5 if that zero is sharp. The strongest peak of energy loss can lie far higher. Over 8 eV ε₁ often grazes zero, so the plasmon can be many eV wide, and another zero could have counted. Its energy hasn't been tested against measurement."], "structure": {"origin_choice": 2, "cell": {"a": 3.899, "b": 5.632, "c": 9.681}, "sites": [["Au", "2a", 0.25, 0.25, 0.1194], ["Au", "4e", 0.25, 0.0026, 0.7027], ["In", "2a", 0.25, 0.25, 0.4531], ["Sn", "2b", 0.25, 0.75, 0.0937]], "relaxed_in": "r²SCAN", "starting_structure": "a calculated one from the Alexandria database"}, "values": {"unscreened_plasma_energy_of_free_electrons_eV": 6.36, "least_unscreened_plasma_energy_over_polarisations_eV": 5.97, "polarisation_of_plasmon_and_onset": "along a", "lowest_plasmon_eV": 9.83, "interband_onset_eV": null, "reflectance_percent": {"450 nm": 69, "550 nm": 75, "633 nm": 78, "650 nm": 78}, "permittivity_at_633_nm": {"ε1": -21, "ε2": 18}, "interband_ε2": {"0.5 eV": 118, "0.75 eV": 83, "1 eV": 54, "1.25 eV": 37, "1.5 eV": 27, "2 eV": 17, "3 eV": 8.6, "5 eV": 4.6}, "plasmonic_quality_−ε1/ε2_at_633_nm": 1.2, "colour_CIELAB": {"L*": 89, "a*": 0, "b*": 5, "C*": 5}, "sunlight_absorbed_by_an_opaque_piece_percent": 22, "daylight_through_a_10_nm_film_percent": 23, "width_of_hyperbolic_range_eV": 0.0, "absorption_of_a_small_sphere_in_water_um2_per_um3": {"400 to 700 nm": 15, "700 to 1350 nm": 2.4}, "mean_interband_ε2_from_800_to_2500_nm": 60}, "ground_state": {"method": "r²SCAN", "program": "dft", "energy_above_hull_meV_per_atom": 26, "magnetic_order": "none"}, "notes_on_the_results": {"notes": ["The free electrons' plasma energy is 6.36 eV (6.7 along a, 6.4 along b and 6.0 along c). The plasmon is given for light polarised along a, where the crystal conducts best. With the transitions between bands, the lowest plasmon lies at 9.83 eV, where that polarisation's ε₁ rises through zero and ε₂, with the free electrons' part, is 1.7.", "For light polarised along a, the ε₂ of the transitions between bands is already over 1 at 0.3 eV, the lowest energy that is looked at, so no onset is given. A clear window, in which it stays under 1 just above the plasmon, is looked for only where the plasmon lies under 5 eV.", "At 633 nm, depending on the polarisation, it reflects 73% along a, 79% along b and 80% along c, a contrast of 6 points by the unrounded values.", "The absorption of a small sphere of it in water has no strong, clear peak between 0.5 and 5 eV, but rises to 113 μm² per μm³ by 5 eV. The sphere's plasmon needs ε₁ near −3.5 and a small ε₂."]}, "run_times": {"this_property": ["r²SCAN single point with independent-particle optics (10 atoms, 288 k-points, 144-point k-mesh for the optics, 148 bands, k·p interpolation between the k-points): 1.8 min on 4 vCPUs (AMD EPYC)."]}}